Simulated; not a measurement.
{"formula": "GeSb2Te4", "space_group": "R3m", "property": "second-order optical susceptibility", "method": {"name": "r²SCAN perturbation theory to third order, for the electrons at low frequency with the ions held, on the structure from r²SCAN+rVV10", "program": "The DFT code, with our own scripts for the figures over directions", "known_error": "The error of these figures isn't known, since our tests against measurement counted no such run."}, "notes": ["The response has local fields but no excitons, and keeps r²SCAN's own gap, which is about 0.5 eV on its k-mesh, though a mesh can miss the band edges.", "The remaining notes are on the crystal's structure and ground state.", "Without spin–orbit coupling, a narrow gap in r²SCAN+rVV10 of a compound of Sb, Te, Hg or Tl can be too wide as well as too narrow.", "With spin–orbit coupling a gap in r²SCAN+rVV10 is usually too narrow, so it needn't be nearer the real one than the gap without."], "caution": "Some of these results are doubtful; see the notes after them.", "structure": {"cell": {"a": 4.223, "c": 42.779}, "sites": [["Ge", "3a", 0, 0, 0], ["Sb", "3a", 0, 0, 0.2422], ["Sb", "3a", 0, 0, 0.4816], ["Te", "3a", 0, 0, 0.1081], ["Te", "3a", 0, 0, 0.3663], ["Te", "3a", 0, 0, 0.6164], ["Te", "3a", 0, 0, 0.8624]], "relaxed_in": "r²SCAN+rVV10", "starting_structure": "a calculated one from the Materials Project"}, "values": {"powder_d_pm_per_V": null, "largest_d_with_pump_and_harmonic_polarised_alike_pm_per_V": null}, "ground_state": {"method": "r²SCAN+rVV10", "program": "dft", "energy_above_hull_meV_per_atom": 17, "magnetic_order": "none"}, "notes_on_the_results": {"notes": ["This run failed a check, so its figures are only in these notes, as calculated, and aren't given as values. In r²SCAN+rVV10 the gap is only 0.27 eV, under our limit of 0.3 eV, below which a response of third order may be far off. In r²SCAN+rVV10 the least direct gap is only 0.32 eV, under our limit of 0.7 eV, below which a response of third order depends strongly on the gap, and may not be converged.", "d = χ⁽²⁾/2 in pm/V, with x along a and z along c: d₂₂ = −3813, d₃₁ = −3651, d₃₃ = −3008, and symmetry gives the rest.", "Kurtz and Perry's root mean square over orientations, as for a powder, is 4909 pm/V. With the pump and its harmonic polarised alike, d reaches 6960 pm/V, at θ = 60° from z and φ = −30° from x.", "The electrons' refractive index at low frequency is 6.876 for light polarised across c and 4.901 along it. Miller's ratio, the powder's d over the cube of the mean susceptibility of 38.5, is 0.086 pm/V. The run bounds its own numerical error at 9.46 pm/V in an entry of d.", "Spin–orbit coupling, which this response leaves out, closes the crystal's calculated gap, and if it closes the real one these values don't hold.", "The remaining notes are on the crystal's structure and ground state.", "The crystal's relaxation moved far from the starting structure.", "Another structure of this formula, one from Alexandria in space group R-3m, lies 9 meV per atom below the crystal."]}, "run_times": {"this_property": ["r²SCAN DFPT Raman tensors and χ⁽²⁾ with their ground state (7 atoms, 49 k-points, 2,646-point k-mesh for the density and further k-points of its own for the field's response): 39 min on 16 vCPUs (AMD EPYC)."]}}